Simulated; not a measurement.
{"formula": "YIr2Ge2", "space_group": "P4/nmm", "property": "Bader charges", "method": {"name": "r²SCAN, with Bader's analysis of the density", "program": "our DFT code", "known_error": "In our tests on over 100 crystals, our DFT code's and VASP's mean charges of an element differed by 0.01 e in the median, and by about 0.3 e at most, in perchlorates, where our DFT code's match a calculation with all the electrons."}, "notes": ["Sites are numbered by element in the order of the structure's list, and are given only where an element's atoms differ by 0.05 e or more.", "A Bader charge is not an oxidation state: in a salt it's usually smaller, and in an alloy it also counts how the atoms share the space.", "Our own script averages the atoms' charges, and gives any maximum of the density on a bond between two like atoms of a non-metal or metalloid to those atoms.", "Electrons between the atoms, as in an electride, count as an atom's unless the density has a maximum there.", "The values leave out spin–orbit coupling."], "structure": {"origin_choice": 2, "cell": {"a": 4.195, "c": 10.07}, "sites": [["Y", "2c", 0.25, 0.25, 0.2527], ["Ir", "2a", 0.75, 0.25, 0], ["Ir", "2c", 0.25, 0.25, 0.6293], ["Ge", "2b", 0.75, 0.25, 0.5], ["Ge", "2c", 0.25, 0.25, 0.8679]], "relaxed_in": "r²SCAN", "starting_structure": "a calculated one from the Alexandria database"}, "values": {"mean_charges_e": {"Y": 1.83, "Ir": -1.22, "Ge": 0.31}, "charges_of_unlike_sites_e": {"Ir1": -0.94, "Ir2": -1.51}, "mean_basin_volumes_Å3": {"Y": 15.0, "Ir": 22.4, "Ge": 14.4}}, "ground_state": {"method": "r²SCAN", "program": "our DFT code", "energy_above_hull_meV_per_atom": 8, "magnetic_order": "none"}, "notes_on_the_results": {"notes": ["The remaining notes are on the crystal's structure and ground state.", "An estimate puts this formula's other structure higher. It rests on a stored DFT result in our DFT code's r²SCAN."]}, "run_times": {"this_property": ["Our DFT code, r²SCAN single point with Bader charges (10 atoms, 486 k-points): 33 s on 4 vCPUs (AMD EPYC)."]}}